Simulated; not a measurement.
{"formula": "LiAlSi2O6", "space_group": "C2/c", "property": "point defect", "of": {"defect": "Li vacancy"}, "method": {"name": "HSE06 supercell at one k-point, with the atoms held where r²SCAN left them after a search in PBEsol, and corrected for its size", "program": "VASP 6.6.1, with our DFT code for the band gap and the permittivities, and pydefect 0.10.1 for the correction", "known_error": "This sort of defect wasn't checked systematically, but donors' levels deeper than 0.1 eV were 0.3 eV from measured ones on average, and anion vacancies' 0.5 eV; it binds localised holes less deeply than our study in r²SCAN, by up to 2 eV in the widest gaps."}, "notes": ["Charges from +1 to −1 were calculated, in a supercell of 80 atoms whose images lie 9.5 Å apart. There, at one mean-value k-point, away from Γ, VASP relaxed eight defect structures with PBEsol, and then, with r²SCAN, the best at each charge that the defect held. A relaxation stops, often at its first step in the second functional, once it is predicted to gain under 4 meV more in the first or 8 meV in the second, and that gain is counted. One that runs out of steps may have up to 50 meV left. The size correction (after Kumagai and Oba) uses a static permittivity of 7.0 to 13.4 by axis.", "The remaining notes are on the crystal's structure and ground state.", "The gap in r²SCAN is typically 20 to 30% too narrow, by our tests."], "caution": "Some of these results are doubtful; see the notes after them.", "structure": {"cell": {"a": 9.495, "b": 8.388, "c": 5.221, "beta": 110.42}, "sites": [["Li", "4e", 0, 0.2284, 0.25], ["Al", "4e", 0, 0.5929, 0.25], ["Si", "8f", 0.2061, 0.0937, 0.7416], ["O", "8f", 0.1095, 0.4171, 0.1416], ["O", "8f", 0.1348, 0.2673, 0.6997], ["O", "8f", 0.1441, 0.0158, 0.4367]], "relaxed_in": "r²SCAN", "starting_structure": "a measured one from the Crystallography Open Database"}, "values": {"host_band_gap_eV": 7.54, "stable_charges": [0, -1], "further_charges_may_be_stable": true, "transition_levels": [{"charges": "0/-1", "above_valence_band_eV": 0.73, "below_conduction_band_eV": 6.81}]}, "ground_state": {"method": "r²SCAN", "program": "our DFT code", "energy_above_hull_meV_per_atom": 7, "magnetic_order": "none"}, "notes_on_the_results": {"notes": ["VASP then ran HSE06 on two of the defect's structures and on the perfect cell, with the atoms held. Those are the states that were stable in r²SCAN or might become so, and the hybrid hasn't tested any other charge. The valence-band top is the perfect cell's highest level, moved by r²SCAN's step from its k-point to the true top, and the gap of 7.5 eV is HSE06's by our DFT code.", "As the Fermi level rises through the gap, the defect's charge goes from 0 to −1. (0/−1) lies 0.73 eV above the valence-band top and 6.81 eV below the conduction-band bottom. No positive state was found to be stable in the gap (but no starting structure put a second hole into the first one's distortion).", "Counting from the valence-band top, the study from r²SCAN's energies, in the same gap, has (0/−1) at 1.74 eV. That study's energy at a charge of 0 isn't plain r²SCAN's, whose self-interaction tends to spread a carrier. The trapped hole's energy is taken from its orbital, as calculated in the same structure without that carrier.", "At a charge of −1, its 6 nearest O (at first 2.08 to 2.27 Å away) move about 0.1 Å outwards. At a charge of 0, with one unpaired electron and 76% of the atoms' spin on one O, its 6 nearest O (at first 2.08 to 2.27 Å away) move about 0.05 Å outwards.", "With self-interaction taken out, the study in r²SCAN traps a hole 1.74 eV from the valence-band top, at a charge of 0. Methods can differ by half an eV or more on such a carrier, even on one structure.", "HSE06 often makes so wide a gap too narrow, by a few tenths of an eV or, in the widest, by over 2 eV, so levels may lie further from one edge or both than is given, and one just inside the true gap may be missed."]}, "run_times": {"this_property": ["Our DFT code, r²SCAN single point (20 atoms, 48 k-points): 7 s on 4 vCPUs (AMD EPYC).", "Our DFT code, HSE06 single point with band energies (20 atoms, 30 k-points, bands at 1 k-point): 32 s on 16 vCPUs (AMD EPYC).", "Our DFT code, r²SCAN single point with band energies (20 atoms, 96 k-points, bands at 4 k-points): 13 s on 4 vCPUs (AMD EPYC).", "Our DFT code, r²SCAN DFPT Γ-point phonons, permittivity and Born charges with their ground state (20 atoms, 48 k-points, further k-points of its own for the field's response): 26 s on 16 vCPUs (AMD EPYC).", "pydefect, finite-size charge corrections, 15 runs: 2 to 3 s each on 4 vCPUs, summing to 35 s.", "Its runs, timed or not, include those on the perfect crystal, and the semilocal search for the defect's structures."]}}